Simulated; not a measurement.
{"formula": "IrB2", "space_group": "Pmmn", "property": "Raman spectrum", "method": {"name": "harmonic modes at Γ, from force constants by perturbation theory in r²SCAN", "program": "The DFT code, with our own scripts for the modes and their symmetries", "known_error": "In our tests on 8 metals, half of 23 measured Raman lines were met within 2.1%, but three were 13 to 15% off."}, "notes": ["Only a few kinds of bond are examined in naming a mode's motion, so it may also stretch others.", "The lines' areas aren't calculated.", "The k-points can move a metal's low modes far: in our tests a denser mesh raised one by half in one metal, and made a large imaginary one real in another.", "Wavevectors q are in the reciprocal axes of the conventional cell.", "The values leave out spin–orbit coupling."], "caution": "Some of these results are doubtful; see the notes after them.", "structure": {"origin_choice": 2, "cell": {"a": 3.142, "b": 4.527, "c": 4.015}, "sites": [["Ir", "2a", 0.25, 0.25, 0.1653], ["B", "4e", 0.25, 0.0505, 0.651]], "relaxed_in": "r²SCAN", "starting_structure": "a calculated one from the Alexandria database"}, "values": {"lines_allowed_by_symmetry": 9, "strongest_line_cm-1": null, "strongest_line_percent_of_area": null, "strongest_line_efficiency_1e-9_per_cm_per_sr": null, "total_efficiency_1e-9_per_cm_per_sr": null, "lines": [{"frequency_cm-1": 60, "symmetry": "B2g", "kinetic_energy_and_motion": "Ir 97%"}, {"frequency_cm-1": 77, "symmetry": "B3g", "kinetic_energy_and_motion": "Ir 98%"}, {"frequency_cm-1": 207, "symmetry": "Ag", "kinetic_energy_and_motion": "Ir 98%"}, {"frequency_cm-1": 432, "symmetry": "B1g", "kinetic_energy_and_motion": "B 100%; stretches B–B"}, {"frequency_cm-1": 508, "symmetry": "B3g", "kinetic_energy_and_motion": "B 98%"}, {"frequency_cm-1": 527, "symmetry": "B2g", "kinetic_energy_and_motion": "B 97%; stretches B–B"}, {"frequency_cm-1": 617, "symmetry": "B3g", "kinetic_energy_and_motion": "B 99%; stretches B–B"}, {"frequency_cm-1": 624, "symmetry": "Ag", "kinetic_energy_and_motion": "B 98%; stretches B–B"}, {"frequency_cm-1": 750, "symmetry": "Ag", "kinetic_energy_and_motion": "B 100%; stretches B–B"}], "optical_modes_by_where_symmetry_allows_them": {"Raman": "3Ag + B1g + 2B2g + 3B3g", "infrared": "2B1u + 2B2u + B3u", "neither Raman nor infrared": "Au"}}, "ground_state": {"method": "r²SCAN", "program": "dft", "energy_above_hull_meV_per_atom": 59, "magnetic_order": "none"}, "notes_on_the_results": {"notes": ["In frozen waves, with the same functional and other k-points, the mode nearest to the one at 77 cm⁻¹ lies at 62, so that frequency is doubtful.", "In r²SCAN the crystal has no gap, so any laser would be in resonance.", "Its harmonic spectrum, by frozen waves, has a mode of 54i cm⁻¹ at q = (1/2, 1/2, 0), so the crystal may distort at 0 K, and all of this is for the undistorted structure."]}, "run_times": {"this_property": ["r²SCAN DFPT Γ-point phonons with their ground state (6 atoms, 1,512 k-points): 1.7 min on 16 vCPUs (AMD EPYC)."]}}